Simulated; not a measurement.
{"formula": "Ca4Al6O13", "space_group": "I-43m", "property": "point defect", "of": {"defect": "interstitial Ca"}, "method": {"name": "HSE06 supercell at one k-point, with the atoms held where r²SCAN left them after a search in PBEsol, and corrected for its size", "program": "VASP 6.6.1, with our DFT code for the band gap and the permittivities, and pydefect 0.10.1 for the correction", "known_error": "This sort of defect wasn't checked systematically, but donors' levels deeper than 0.1 eV were 0.3 eV from measured ones on average, and anion vacancies' 0.5 eV."}, "notes": ["Charges from +2 to 0 were calculated, in a supercell of 92 atoms whose images lie 12.4 Å apart. There, at one mean-value k-point, away from Γ, VASP relaxed seven defect structures with PBEsol, and then, with r²SCAN, the best at each charge that the defect held. A relaxation stops, often at its first step in the second functional, once it is predicted to gain under 4 meV more in the first or 8 meV in the second, and that gain is counted. One that runs out of steps may have up to 50 meV left. The size correction (after Kumagai and Oba) uses a static permittivity of 6.4.", "Only its likeliest places were calculated, so a lower one may have been missed. Only the nearest neighbours are listed, so longer bonds may be left out.", "The remaining notes are on the crystal's structure and ground state.", "The gap in r²SCAN is typically 20 to 30% too narrow, by our tests."], "caution": "Some of these results are doubtful; see the notes after them.", "structure": {"cell": {"a": 8.795}, "sites": [["Ca", "8c", 0.1538, 0.1538, 0.1538], ["Al", "12d", 0.25, 0.5, 0], ["O", "2a", 0, 0, 0], ["O", "24g", 0.1397, 0.1397, 0.4101]], "relaxed_in": "r²SCAN", "starting_structure": "a calculated one from the Materials Project"}, "values": {"host_band_gap_eV": 5.56, "stable_charges": null, "transition_levels": [{"charges": "+2/+1", "above_valence_band_eV": null, "below_conduction_band_eV": null}, {"charges": "+1/0", "above_valence_band_eV": null, "below_conduction_band_eV": null}]}, "ground_state": {"method": "r²SCAN", "program": "our DFT code", "energy_above_hull_meV_per_atom": 38, "magnetic_order": "none"}, "notes_on_the_results": {"notes": ["VASP then ran HSE06 on two of the defect's structures and on the perfect cell, with the atoms held. Those are the states that were stable in r²SCAN or might become so, and the hybrid hasn't tested any other charge. The valence-band top is the perfect cell's highest level, moved by r²SCAN's step from its k-point to the true top, and the gap of 5.6 eV is HSE06's by our DFT code.", "As the Fermi level rises through the gap, the defect's charge seems to go from +2 to +1, then 0. (+2/+1) isn't settled: at a charge of +1, the study in r²SCAN, with self-interaction taken out, traps its electron, and the hybrid binds it less than that study does, and by under 0.6 eV if at all, on a structure from that study. (+1/0) isn't settled: at a charge of +1, the study in r²SCAN, with self-interaction taken out, traps its electron, and the hybrid binds it less than that study does, and by under 0.6 eV if at all, on a structure from that study. It isn't known whether the defect can turn negative.", "Counting from the valence-band top, the study from r²SCAN's energies, in the same gap, has (+2/+1) at 4.52 eV; (+1/0) not settled. That study's energy at a charge of +1 isn't plain r²SCAN's, whose self-interaction tends to spread a carrier. The trapped electron's energy is taken from its orbital, as calculated in the same structure without that carrier. Not all of that study's levels are settled.", "At a charge of +2, it has 4 O at 2.28 to 2.40 Å.", "With self-interaction taken out, the study in r²SCAN traps an electron 1.04 eV from the conduction-band bottom, at a charge of +1. Methods can differ by half an eV or more on such a carrier, even on one structure.", "These further numbers aren't settled. A state at a charge of +1 isn't counted, since a carrier is bound less than in r²SCAN with its self-interaction taken out. If it is counted, then by HSE06's own states, at +2 and +1, (+2/+1) lies 0.58 eV below the conduction-band bottom.", "HSE06 often makes so wide a gap too narrow, by a few tenths of an eV or, in the widest, by over 2 eV, so levels may lie further from one edge or both than is given, and one just inside the true gap may be missed.", "The remaining notes are on the crystal's structure and ground state.", "Learned potentials relaxed some other structures of this formula and put them higher, and DFT didn't calculate them, so one may still be lower."]}, "run_times": {"this_property": ["Our DFT code, r²SCAN single point (23 atoms, 3×3×3 k-mesh): 8 s on 4 vCPUs (AMD EPYC).", "Our DFT code, HSE06 single point with band energies (23 atoms, 3×3×3 k-mesh, bands at 1 k-point): 30 s on 16 vCPUs (AMD EPYC).", "Our DFT code, r²SCAN single point with band energies (23 atoms, 4×4×4 k-mesh, bands at 4 k-points): 10 s on 4 vCPUs (AMD EPYC).", "Our DFT code, r²SCAN DFPT Γ-point phonons, permittivity and Born charges with their ground state (23 atoms, 3×3×3 k-mesh, further k-points of its own for the field's response): 35 s on 16 vCPUs (AMD EPYC).", "pydefect, finite-size charge corrections, 12 runs: 2 to 3 s each on 4 vCPUs (AMD EPYC), summing to 29 s.", "Its runs, timed or not, include those on the perfect crystal, and the semilocal search for the defect's structures."]}}